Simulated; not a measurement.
{"formula": "Ca2Rh2O7", "space_group": "Fd-3m", "property": "magnetic ordering temperature, exchange couplings and magnons", "method": {"name": "r²SCAN linear response, with a classical Monte Carlo", "program": "The DFT code and UppASD 6.0.2"}, "notes": ["These values belong to the calculated collinear order, which may well not be the real one, and another order would have others.", "The spins are turned slightly, with all the electrons free to relax, and the energy is mapped on E = −Σ J e·e over pairs of unit vectors, so a positive J favours parallel spins.", "The Curie–Weiss temperature is much rougher than an ordering temperature, and can have the wrong sign where couplings compete.", "A coupling's neighbours are the number of such pairs that an atom of its first site has, on average.", "An element's sites are numbered as they come in the structure.", "The remaining notes are on the crystal's structure and ground state.", "Without a U, r²SCAN can turn an insulating oxide or halide with moments into a metal.", "r²SCAN can give a metal moments that are too large, or that the real one lacks, and can choose the wrong order."], "caution": "Some of these results are doubtful; see the notes after them.", "structure": {"origin_choice": 2, "cell": {"a": 10.176}, "sites": [["Ca", "16c", 0, 0, 0], ["Rh", "16d", 0.5, 0.5, 0.5], ["O", "8a", 0.125, 0.125, 0.125], ["O", "48f", 0.4265, 0.125, 0.125]], "relaxed_in": "r²SCAN", "starting_structure": "a calculated one from the Alexandria database"}, "values": {"curie_temperature_K": 215, "mean_field_temperature_K": 307, "curie_weiss_temperature_K": 307, "model_keeps_the_order": true, "magnon_bandwidth_meV": 116, "mean_spins_with_what_they_induce_μB": {"Rh": 2.0}, "chief_couplings": [{"pair": "Rh–Rh", "distance_Å": 3.6, "neighbours": 6, "J_meV": 13.1}, {"pair": "Rh–Rh", "distance_Å": 7.2, "neighbours": 6, "J_meV": -1.7}, {"pair": "Rh–Rh", "distance_Å": 7.2, "neighbours": 6, "J_meV": 0.0}, {"pair": "Rh–Rh", "distance_Å": 8.04, "neighbours": 12, "J_meV": 0.39}]}, "ground_state": {"method": "r²SCAN", "program": "dft", "energy_above_hull_meV_per_atom": 52, "magnetic_order": "ferromagnetic"}, "notes_on_the_results": {"notes": ["An oxide or a halide without a gap is often a false metal, whose couplings can be far from the real crystal's.", "In this calculation it is a metal. The moments on O1 (0.24 μB) and O2 (0.28 μB) count as induced, and not as spins. Induced moments are by Hirshfeld's partitioning.", "All of one atom's couplings add up to: Rh +79.3 meV. The model fades them out between 12 and 24 Å, and each sum is of the faded ones, though the chief couplings are given whole.", "In the model this order is stable against every small turn, so no spiral, canting or other order lies lower.", "The magnons are from linear spin-wave theory without anisotropy, and the stiffness D of ħω = Dq² is 247 meV Å². That is an exchange stiffness A of 3.0 pJ/m. But the long waves depend too much on distant couplings for that to be given as a value. The higher magnons would be broadened by the electrons' spin flips.", "The response is on a k-mesh of 343 points, with a smearing of 0.1 eV.", "A metal's distant couplings converge slowly. In our test on 142 metals of up to 16 atoms, by the force theorem, a k-mesh 1.5 times as fine, with the couplings faded out by 36 Å, changed the mean-field temperature by a median 1%. It changed those stiffnesses and magnon speeds that we would give as values by a median 3%, and one in ten by over 14%, and it reversed the order's stability against small turns in 9 of the metals.", "The remaining notes are on the crystal's structure and ground state.", "The Rh ions lie on a symmetry axis and, by a rough count from the net moment, may have their d level partly filled. Uniform strains that split it led to no clearly lower state, but no run started from a Jahn–Teller distortion that alternates from ion to ion. So r²SCAN could have missed a gap that needs such a distortion, or an order of the orbitals or charges.", "The ground state leaves out spin–orbit coupling, which is strong on Rh, and can change or remove the moments, and with them the order and any gap."]}, "run_times": {"this_property": ["r²SCAN single point (22 atoms, 4×4×4 k-mesh, spin-polarised, light settings): 26 s on 4 vCPUs (Intel Xeon).", "r²SCAN single point with exchange couplings (22 atoms, 7×7×7 k-mesh, spin-polarised): 19 min on 8 vCPUs (Intel Xeon).", "UppASD, classical Heisenberg Monte Carlo temperature scan with the model's ground state and spin waves (4 spins and 1,732 couplings per cell, supercells of some thousands of spins): 5.0 min on 2 vCPUs (AMD EPYC).", "Together these used 2.8 vCPU-hours."]}}